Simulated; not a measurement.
{"formula": "La2Ir5P2", "space_group": "P4/mmm", "property": "plasma frequency and Fermi velocity", "method": {"name": "r²SCAN", "program": "The DFT code and BoltzTraP2 26.3.1", "known_error": "In our tests on 28 metals, its plasma frequencies missed the measured ones by 13% in the median and were mostly too high, most of all in the magnets Fe and FeSn, at 1.7 and 2.6 times the measured."}, "notes": ["BoltzTraP2 interpolated the bands from 126 irreducible k-points. The sums over the Fermi surface are at 300 K, without spin–orbit coupling. The plasma frequency is Drude's, unscreened. All electrons are taken to have one mean free path λ, which isn't calculated. Correlations that make electrons heavier are left out."], "structure": {"cell": {"a": 4.149, "c": 9.173}, "sites": [["La", "1a", 0, 0, 0], ["La", "1b", 0, 0, 0.5], ["Ir", "1c", 0.5, 0.5, 0], ["Ir", "4i", 0, 0.5, 0.2395], ["P", "2h", 0.5, 0.5, 0.3502]], "relaxed_in": "r²SCAN", "starting_structure": "a calculated one from the Alexandria database"}, "values": {"plasma_frequency_eV": 3.31, "rms_fermi_velocity_1e5_m_per_s": 5.26, "resistivity_times_mean_free_path_1e-16_ohm_m2": 25.1, "lowest_plasma_frequency_eV": 1.94, "highest_plasma_frequency_eV": 3.81, "resistivity_times_mean_free_path_along_best_axis_1e-16_ohm_m2": 19.1, "resistivity_times_mean_free_path_along_worst_axis_1e-16_ohm_m2": 67.8}, "ground_state": {"method": "r²SCAN", "program": "dft", "energy_above_hull_meV_per_atom": 143, "magnetic_order": "none"}, "notes_on_the_results": {"notes": ["The plasma frequency is 3.81 eV in the ab plane and 1.94 along c, with a root mean square of 3.31. On their own k-mesh, these sums have 0.27 states per eV and atom at the Fermi level.", "The resistivity times λ is 19.1 × 10⁻¹⁶ Ω m² in the ab plane and 67.8 along c, with a harmonic mean of 25.1."]}, "run_times": {"this_property": ["r²SCAN single point with band energies, 2 runs (9 atoms, 294 k-points): 24 s (bands at 60 k-points) and 27 s (bands at 126 k-points) on 4 vCPUs (Intel Xeon).", "r²SCAN single point with band energies (9 atoms, 294 k-points, bands at 320 k-points): 20 s on 16 vCPUs (Intel Xeon).", "BoltzTraP2, band interpolation and Boltzmann transport, 2 runs (9 atoms, 6 bands): 4 s (60 irreducible k-points) and 4 s (126 irreducible k-points) on 4 vCPUs (Intel Xeon).", "Together these used 9.3 vCPU-minutes."]}}